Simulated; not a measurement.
{"formula": "Sr2BiInO6", "space_group": "Pn-3", "property": "orbital make-up of the electronic states", "method": {"name": "r²SCAN, with Löwdin's projections of the states", "program": "our DFT code", "known_error": "In our tests on 61 crystals, our DFT code and VASP agreed within 0.05 eV on a centre and 1 point on a share nine times in ten, but another choice of orbitals often changes a share by 10 to 60% of itself, and typically moves a centre by 0.1 eV, or by 0.3 for an early metal's d and 0.7 for a metal's p."}, "notes": ["Our DFT code projects the states on free atoms' orbitals, made orthogonal by Löwdin's method, and our own script averages over energy, so counts and shares are approximate.", "A shell's centre is the mean energy of the middle 80% of its filled states, over all its element's atoms, and its marks are the means around their 10% and 90% points. Its count includes its share of the bonds, so a formally empty shell has one too.", "What a shell has below the lowest energy that is counted, as in the 2s bands of N, O and F, is left out, so its count can be short.", "Energies are from the valence-band top, and states are counted down to −12 eV, or −17 for Bi 6s and In 5s. A shell may have gaps between its marks, so its centre is a mean and needn't be a level. Weight in a distant band can pull a mark far out, and the centre too.", "The shares of the highest filled and the lowest empty state are means over any states that are degenerate with them. Those within 0.3 eV can differ, since a flatter band nearby can outweigh that state.", "The rest of the states lies in shells that aren't named, such as most elements' outer s, or in no orbital, as between the atoms. Most metals' empty p shells aren't projected on, so their neighbours' counts and shares take in part of that weight.", "The empty d shell of Sr is projected on for the shares, and not for the counts.", "The d shell of Sr is wide enough to take in part of the neighbours' states, so its weight in the filled states can be too high.", "These states are calculated without spin–orbit coupling, which would split Bi 6p and In 5p.", "The remaining notes are on the crystal's structure and ground state.", "The gap of an oxide of Zn, Cd, In or tetravalent Sn in r²SCAN is often half the real one."], "values": {"filled_shells": {"Bi 6s": {"electrons_per_atom": 0.9, "centre_eV": -8.45, "lower_mark_eV": -10.2, "upper_mark_eV": -7.0}, "Bi 6p": {"electrons_per_atom": 1.1, "centre_eV": -3.75, "lower_mark_eV": -5.1, "upper_mark_eV": -2.0}, "In 5s": {"electrons_per_atom": 0.5, "centre_eV": -5.23, "lower_mark_eV": -12.2, "upper_mark_eV": -2.3}, "In 5p": {"electrons_per_atom": 0.7, "centre_eV": -2.89, "lower_mark_eV": -5.0, "upper_mark_eV": -1.4}, "O 2p": {"electrons_per_atom": 5.1, "centre_eV": -1.53, "lower_mark_eV": -4.1, "upper_mark_eV": -0.4}}, "shares_within_0.3_eV_of_the_valence_band_top_percent": {"O 2p": 96, "Sr 4d": 1, "the rest": 3}, "shares_within_0.3_eV_of_the_conduction_band_bottom_percent": {"O 2p": 48, "Bi 6s": 19, "In 5s": 13, "Sr 4d": 1, "In 5p": 1, "the rest": 19}, "shares_of_the_highest_filled_state_percent": {"O 2p": 98, "the rest": 2}, "shares_of_the_lowest_empty_state_percent": {"O 2p": 47, "Bi 6s": 18, "In 5s": 13, "Sr 4d": 1, "the rest": 22}}, "structure": {"origin_choice": 2, "cell": {"a": 8.305}, "sites": [["Sr", "2a", 0.25, 0.25, 0.25], ["Sr", "6d", 0.25, 0.75, 0.75], ["Bi", "4b", 0, 0, 0], ["In", "4c", 0.5, 0.5, 0.5], ["O", "24h", 0.0324, 0.5385, 0.7467]], "relaxed_in": "r²SCAN", "starting_structure": "a calculated one from the Materials Project"}, "ground_state": {"method": "r²SCAN", "program": "our DFT code", "energy_above_hull_meV_per_atom": 30, "magnetic_order": "none"}, "notes_on_the_results": {"notes": ["The remaining notes are on the crystal's structure and ground state.", "The crystal lies 30 meV per atom above another structure of this formula, one from Alexandria in space group P2_1/c."]}, "run_times": {"this_property": ["Our DFT code, r²SCAN single point with density of states, 2 runs (40 atoms, 3×3×3 k-mesh, 7×7×7 k-mesh for the density of states): 35 to 56 s each on 16 vCPUs (Intel Xeon).", "Of these, the runs added for the analysis of the shells (methods run: r²SCAN) used 9.3 vCPU-minutes.", "Of these, the runs added for the analysis of the band edges (methods run: r²SCAN) used 15 vCPU-minutes.", "A calculation may also rest on runs that weren't added for it."]}}